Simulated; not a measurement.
{"formula": "GaAlTe3", "space_group": "Cc", "property": "Seebeck coefficient against doping and temperature", "of": {"carriers": "holes"}, "method": {"name": "Boltzmann equation at a constant relaxation time, on HSE06's bands with spin–orbit coupling, as our own script fitted them to its levels and r²SCAN's", "program": "The DFT code and BoltzTraP2 26.3.1", "known_error": "In our tests on 16 doped crystals with gaps under 1 eV in r²SCAN, it missed 66 measured coefficients by 20 μV/K in the median, and nine in ten by under 70."}, "notes": ["BoltzTraP2 interpolated the bands from 475 k-points that symmetry leaves distinct, and misses further points near the edges by about 2 meV.", "Each mass is that of one parabolic band with as many holes and the same conductivity or Seebeck coefficient.", "The values without an axis are for grains of all orientations side by side. In so low a symmetry the axes are the conductivity's principal ones, which are found anew at each doping and temperature.", "While one sign of carrier conducts, the coefficient depends on how the relaxation time changes with energy, and not on its length. The second set of values has scattering in proportion to the density of states, which in doped crystals missed measurements by more, nearly always falling short, and sometimes had the wrong sign.", "Doping only moves the Fermi level in the static crystal's bands, which is crude at 10²¹ per cm³. Phonon drag and polarons are left out, and whether the crystal can be so doped or so heated isn't calculated.", "The remaining notes are on the crystal's structure and ground state.", "Without spin–orbit coupling, a narrow gap in r²SCAN+rVV10 of a compound of Sb, Te, Hg or Tl can be too wide as well as too narrow.", "With spin–orbit coupling a gap in r²SCAN+rVV10 is usually too narrow, so it needn't be nearer the real one than the gap without."], "caution": "Some of these results are doubtful; see the notes after them.", "structure": {"cell": {"a": 7.243, "b": 12.686, "c": 7.218, "beta": 108.55}, "sites": [["Ga", "4a", 0, 0.2505, 0], ["Al", "4a", 0.0284, 0.0866, 0.5042], ["Te", "4a", 0.3623, 0.4225, 0.6183], ["Te", "4a", 0.3894, 0.2375, 0.1119], ["Te", "4a", 0.3994, 0.083, 0.6456]], "relaxed_in": "r²SCAN+rVV10", "starting_structure": "a calculated one, made by putting other elements into a structure from the Materials Project or the Crystallography Open Database and relaxing it with the learned potential PET-OMat"}, "values": {"net_doping_per_cm3": [1e+18, 1e+19, 1e+20, 1e+21], "seebeck_coefficient_microvolt_per_K": {"300 K": [410, 223, 92, 38], "600 K": [536, 342, 175, 69], "900 K": [615, 420, 237, 96]}, "seebeck_coefficient_with_scattering_by_density_of_states_microvolt_per_K": {"300 K": [333, 149, 26, -4], "600 K": [440, 246, 81, 7], "900 K": [508, 315, 134, 23]}, "seebeck_coefficient_by_axis_microvolt_per_K": {"best conducting": {"300 K": [410, 222, 88, 39], "600 K": [532, 337, 169, 70], "900 K": [609, 414, 231, 94]}, "second": {"300 K": [410, 222, 95, 31], "600 K": [540, 346, 179, 63], "900 K": [617, 423, 239, 96]}, "third": {"300 K": [420, 235, 109, 47], "600 K": [568, 374, 208, 79], "900 K": [644, 456, 270, 107]}}, "conductivity_over_relaxation_time_1e18_per_ohm_m_s": {"300 K": [0.068, 0.65, 4.8, 29], "600 K": [0.05, 0.49, 4.2, 26], "900 K": [0.039, 0.38, 3.5, 24]}, "conductivity_over_relaxation_time_by_axis_1e18_per_ohm_m_s": {"best conducting": {"300 K": [0.15, 1.4, 10, 53], "600 K": [0.1, 1.0, 8.5, 50], "900 K": [0.078, 0.77, 7.0, 45]}, "second": {"300 K": [0.044, 0.42, 3.1, 20], "600 K": [0.032, 0.32, 2.8, 17], "900 K": [0.025, 0.25, 2.3, 16]}, "third": {"300 K": [0.016, 0.15, 1.3, 13], "600 K": [0.014, 0.14, 1.3, 11], "900 K": [0.012, 0.12, 1.2, 10]}}, "undoped_seebeck_coefficient_microvolt_per_K": {"600 K": -363, "900 K": -303}, "undoped_seebeck_coefficient_with_scattering_by_density_of_states_microvolt_per_K": {"600 K": -594, "900 K": -481}, "undoped_seebeck_coefficient_by_axis_microvolt_per_K": {"best conducting": {"600 K": -198, "900 K": -256}, "second": {"600 K": -682, "900 K": -410}, "third": {"600 K": -364, "900 K": -281}}, "undoped_conductivity_over_relaxation_time_1e18_per_ohm_m_s": {"600 K": 2.9e-05, "900 K": 0.003}, "undoped_conductivity_over_relaxation_time_by_axis_1e18_per_ohm_m_s": {"best conducting": {"600 K": 4.5e-05, "900 K": 0.0046}, "second": {"600 K": 2.3e-05, "900 K": 0.0025}, "third": {"600 K": 1.9e-05, "900 K": 0.0019}}, "undoped_carriers_of_each_sign_per_cm3": {"600 K": 200000000000000.0, "900 K": 2.4e+16}, "fermi_level_below_the_valence_band_top_eV": {"300 K": [-0.06, 0.01, 0.11, 0.33], "600 K": [-0.19, -0.07, 0.08, 0.31], "900 K": [-0.35, -0.17, 0.02, 0.29]}, "conductivity_mass_in_electron_masses": {"300 K": [0.41, 0.43, 0.58, 0.99], "600 K": [0.56, 0.58, 0.67, 1.1], "900 K": [0.73, 0.74, 0.8, 1.2]}, "seebeck_mass_in_electron_masses": {"300 K": [0.52, 0.54, 0.7, 1.3], "600 K": [0.7, 0.71, 0.83, 1.2], "900 K": [0.87, 0.88, 0.94, 1.1]}, "highest_power_factor_over_relaxation_time_1e10_W_per_m_K2_s": {"300 K": 5.1, "600 K": 15, "900 K": 26}, "doping_at_that_power_factor_per_cm3": {"300 K": 5e+20, "600 K": 4e+20, "900 K": 4e+20}, "seebeck_coefficient_at_that_power_factor_microvolt_per_K": {"300 K": 54, "600 K": 105, "900 K": 141}, "with_a_coefficient_of_at_least_100_microvolt_per_K": {"highest_power_factor_over_relaxation_time_1e10_W_per_m_K2_s": {"300 K": 4.0}, "doping_at_that_power_factor_per_cm3": {"300 K": 8e+19}, "seebeck_coefficient_at_that_power_factor_microvolt_per_K": {"300 K": 102}}, "gap_of_these_bands_eV": 1.23}, "ground_state": {"method": "r²SCAN+rVV10", "program": "dft", "energy_above_hull_meV_per_atom": 2, "magnetic_order": "none"}, "notes_on_the_results": {"notes": ["The bands are r²SCAN's, corrected by a fit to HSE06's own levels at 38 k-points. Near the edges the fit misses a point that is left out of it by about 3 meV, on average.", "The bands have a gap of 1.23 eV, against a gap of 0.86 eV in r²SCAN with spin–orbit coupling.", "Within 0.3 eV of their top, the valence bands have maxima at Γ (one valley) and at Γ (one valley, 0.23 eV lower).", "The undoped values hang on the gap, and the coefficient above all on the assumption that electrons and holes have the same relaxation time. At 600 and 900 K they hold only for a perfect crystal, since a real one's defects can outnumber so few carriers. At 600 K the coefficient can be tens of μV/K off, since the sums count no state over 18 kT from the Fermi level. At 300 K the gap is too wide for the sums to give them.", "The highest power factor is sought among the dopings of 10¹⁷ to 10²¹ per cm³ that give the coefficient the carriers' own sign, and leave the Fermi level within 0.5 eV of the gap. At 300 K its coefficient is under 100 μV/K in size, so the carriers' own conduction of heat would leave a poor thermoelectric."]}, "run_times": {"this_property": ["r²SCAN single point, 2 runs (10 atoms): 13 s (36 k-points) and 28 s (5×5×5 k-mesh) on 4 vCPUs.", "r²SCAN single point with band energies (10 atoms, 36 k-points, bands at 79 k-points): 13 s on 16 vCPUs (AMD EPYC).", "r²SCAN single point with band energies, 3 runs (10 atoms, 36 k-points): from 18 s (bands at 10 k-points) to 29 s (bands at 45 k-points) on 4 vCPUs (AMD EPYC), summing to 69 s.", "r²SCAN+SOC single point with band energies, 10 runs (10 atoms, 36 k-points): from 9 s (bands at 4 k-points) to 2.9 min (bands at 82 k-points) on 16 vCPUs, summing to 9.1 min.", "Gaussian-process model of a hybrid's correction to the bands, 3 runs: 2 to 3 s each on 4 vCPUs (AMD EPYC), summing to 7 s.", "HSE06+SOC single point with band energies, 2 runs (10 atoms, 18 k-points, light settings): 3.9 min (bands at 18 k-points) and 4.0 min (bands at 12 k-points) on 16 vCPUs (Intel Xeon).", "BoltzTraP2, band interpolation and Boltzmann transport (10 atoms, 16 bands, 475 irreducible k-points): 27 s on 4 vCPUs (AMD EPYC).", "BoltzTraP2, band interpolation and search for valleys (10 atoms, 16 bands, 475 irreducible k-points): 19 s on 4 vCPUs (AMD EPYC).", "Together these used 4.8 vCPU-hours."]}}